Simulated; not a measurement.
{"formula": "RhTaO4", "space_group": "I4_1md", "property": "lattice thermal conductivity", "of": {"temperature_K": 600}, "method": {"name": "the phonons' Boltzmann equation with three-phonon, four-phonon and isotope scattering, and wave-like tunnelling between branches, on forces from r²SCAN", "program": "The DFT code, phono3py 4.13 and FourPhonon 1.3, with our own scripts for the force constants", "known_error": "In our test of r²SCAN near 300 K on 44 crystals that are bonded in three dimensions, it lay typically 13% above single crystals' measured values and 50% above polycrystals', and one in ten was off by a factor of 2."}, "notes": ["The crystal is taken as perfectly ordered, and any mixing of its elements on one kind of site, as in a solid solution, would usually lower the conductivity, and greatly if their masses differ widely.", "The conductivity is a mean over directions, for the perfect lattice as it is at 0 K, whether or not that survives to this temperature.", "The force constants were fitted to the forces in 118 randomly displaced supercells, with Born charges found by perturbation theory with r²SCAN.", "The strongest bonds set the cubic forces' share, which says little of a loosely held atom.", "The carriers' medians are weighted by the heat that each mode carries, and that of the free path needn't be the product of the other two. These medians follow whichever modes still carry the heat, so more scattering can raise them.", "Branches are counted from the lowest at each wavevector.", "The phonons' mesh has 686 wavevectors, and a listed mode's share of the heat is that of all its equivalent wavevectors together. The modes nearest Γ also stand for the longer waves that the mesh misses, so their shares, and those of the lowest frequencies, depend on the mesh.", "Tunnelling between branches is in the conductivity, and is left out of the shares of the heat and of the medians.", "An element's sites are numbered in the order in which the structure lists them.", "Wavevectors q are in the reciprocal axes of the conventional cell.", "The values leave out spin–orbit coupling.", "The remaining notes are on the crystal's structure and ground state.", "In our tests on compounds of Rh, Ir, Pd, Pt or Au with oxygen or a halogen, the gap in r²SCAN was typically 30 to 50% narrower than HSE06's, which may itself be too wide."], "caution": "The crystal's structure or ground state is in some doubt; see the notes after the results.", "values": {"conductivity_W_per_m_K": 7.0, "conductivity_by_axis_W_per_m_K": {"a": 7.0, "b": 7.0, "c": 6.9}, "isotopically_pure_conductivity_W_per_m_K": 7.0, "conductivity_in_100_nm_grains_W_per_m_K": 4.8, "frequency_below_which_heat_is_carried_in_100_nm_grains_cm-1": {"50%": 107, "90%": 269}, "percent_of_heat_by_the_lowest_three_branches_in_100_nm_grains": 56, "lattice_thermal_diffusivity_mm2_per_s": 2.1, "isochoric_heat_capacity_MJ_per_m3_K": 3.38, "heat_carriers": {"median_free_path_nm": 34, "median_speed_km_per_s": 2.9, "median_lifetime_ps": 8.7, "percent_of_heat_capacity_that_carries_half_the_heat": 0.62}, "frequency_below_which_heat_is_carried_cm-1": {"50%": 69, "90%": 224}, "percent_of_heat_by_frequency_cm-1": {"0 to 50": 27, "50 to 100": 37, "100 to 150": 14, "150 to 200": 9, "200 to 250": 4, "250 to 300": 3, "over 300": 5}, "percent_of_heat_by_branch": {"1": 27, "2": 21, "3": 22, "4": 4, "5": 5, "6": 3, "7 to 36": 19}, "modes_that_carry_the_most_heat": [{"branch": 2, "at": "q = (1/7, 0, 0)", "equivalent_wavevectors": 4, "frequency_cm-1": 24, "speed_km_per_s": 3.3, "lifetime_ps": 110, "percent_of_heat": 5.9}, {"branch": 1, "at": "q = (1/7, 0, 0)", "equivalent_wavevectors": 4, "frequency_cm-1": 15, "speed_km_per_s": 2.1, "lifetime_ps": 250, "percent_of_heat": 5.7}, {"branch": 3, "at": "q = (1/7, 0, 1/7)", "equivalent_wavevectors": 8, "frequency_cm-1": 72, "speed_km_per_s": 6.5, "lifetime_ps": 11, "percent_of_heat": 4.1}, {"branch": 3, "at": "q = (0, 0, 1/7)", "equivalent_wavevectors": 2, "frequency_cm-1": 53, "speed_km_per_s": 6.5, "lifetime_ps": 30, "percent_of_heat": 3.7}, {"branch": 3, "at": "q = (1/7, 0, 0)", "equivalent_wavevectors": 4, "frequency_cm-1": 54, "speed_km_per_s": 7.3, "lifetime_ps": 12, "percent_of_heat": 3.2}, {"branch": 1, "at": "q = (1/7, 0, 1/7)", "equivalent_wavevectors": 8, "frequency_cm-1": 30, "speed_km_per_s": 2.9, "lifetime_ps": 39, "percent_of_heat": 3.1}, {"branch": 3, "at": "q = (1/7, 1/7, 1/7)", "equivalent_wavevectors": 8, "frequency_cm-1": 81, "speed_km_per_s": 6.0, "lifetime_ps": 9.6, "percent_of_heat": 2.7}, {"branch": 3, "at": "q = (1/7, 1/7, 0)", "equivalent_wavevectors": 4, "frequency_cm-1": 60, "speed_km_per_s": 5.7, "lifetime_ps": 16, "percent_of_heat": 2.2}], "heat_capacity_weighted_anharmonic_linewidth_percent_of_frequency": 2.5, "cubic_forces_at_classical_thermal_displacements_percent_of_harmonic": 20, "four_phonon_percent_of_heat_carrying_phonons_scattering": 9, "tunnelling_percent_of_conductivity": 8}, "structure": {"cell": {"a": 6.681, "c": 6.031}, "sites": [["Rh", "4a", 0, 0, 0], ["Ta", "4a", 0, 0, 0.4871], ["O", "8b", 0, 0.1972, 0.7416], ["O", "8b", 0, 0.2016, 0.2599]], "relaxed_in": "r²SCAN", "starting_structure": "a calculated one from the Materials Project"}, "ground_state": {"method": "r²SCAN", "program": "dft", "energy_above_hull_meV_per_atom": 12, "magnetic_order": "none"}, "notes_on_the_results": {"notes": ["The conductivity would be 10% higher without four-phonon scattering, and unchanged in the relaxation-time approximation.", "Our own correction for the longest sound waves, which phono3py's mesh samples poorly, gives 14% of the conductivity.", "The grains' walls are taken to scatter every phonon. The conductivity in grains includes 0.58 W/(m K) of tunnelling, which was calculated again with the walls' scattering added to the modes' widths.", "Tunnelling isn't calculated again for the mean values without four-phonon scattering and with one isotope of each element, but is held at 0.58 W/(m K).", "By the fitted force constants, the lowest optical mode at Γ is 121 cm⁻¹, moving the atoms mostly perpendicular to c, with 44% of its kinetic energy on Ta, 36% on Rh and 20% on O (15% on O2); and the lowest mode of the waves that double the cell, at q = (1/2, 0, 1/2), is 70 cm⁻¹, moving the atoms mostly perpendicular to c, with 88% of its kinetic energy on Ta. A mode can be low because its atoms are heavy, so these shares needn't show which atom is held most loosely.", "A separate calculation of its harmonic spectrum, by frozen waves, found no imaginary mode at its own wavevectors.", "The remaining notes are on the crystal's structure and ground state.", "The crystal lies 12 meV per atom above another structure of this formula, one from our own calculations in space group P-42_1m."]}, "run_times": {"this_property": ["Drawing of randomly displaced supercells: 2 s on 4 vCPUs (AMD EPYC).", "r²SCAN single point, 86 runs: from 7 s (60 atoms, 2×2×2 k-mesh) to 27 s (60 atoms, 36 k-points) on 16 vCPUs, summing to 15 min.", "r²SCAN single point, 36 runs: from 17 s (36 atoms, 12 k-points) to 26 s (36 atoms, 18 k-points) on 4 vCPUs (AMD EPYC), summing to 12 min.", "r²SCAN DFPT permittivity and Born charges with their ground state (12 atoms, 192 k-points, further k-points of its own for the field's response): 25 s on 4 vCPUs (Intel Xeon 6975P-C).", "phono3py and FourPhonon, phonon Boltzmann transport with three-phonon scattering and randomly sampled four-phonon processes, after a fit of force constants to given forces (12 atoms, 686 three-phonon q-points): 2.3 min on 16 vCPUs (AMD EPYC).", "Together these used 5.5 vCPU-hours."]}}